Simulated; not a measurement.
{"formula": "Ni3Pt4Si", "space_group": "I4/mmm", "property": "plasma frequency and Fermi velocity", "method": {"name": "r²SCAN", "program": "The DFT code and BoltzTraP2 26.3.1", "known_error": "In our tests on 28 metals, its plasma frequencies missed the measured ones by 13% in the median and were mostly too high, most of all in the magnets Fe and FeSn, at 1.7 and 2.6 times the measured."}, "notes": ["BoltzTraP2 interpolated the bands from 1183 irreducible k-points. The sums over the Fermi surface are at 300 K, without spin–orbit coupling. The plasma frequency is Drude's, unscreened. All electrons are taken to have one mean free path λ, which isn't calculated. Correlations that make electrons heavier are left out.", "These are the figures of the magnetic order that is given, and can change much with that order.", "The remaining notes are on the crystal's structure and ground state.", "r²SCAN can give a metal moments that are too large, or that the real one lacks, and can choose the wrong order."], "structure": {"cell": {"a": 3.866, "c": 14.087}, "sites": [["Ni", "2a", 0, 0, 0], ["Ni", "4e", 0, 0, 0.2487], ["Pt", "8g", 0, 0.5, 0.1215], ["Si", "2b", 0, 0, 0.5]], "relaxed_in": "r²SCAN", "starting_structure": "a calculated one from the Alexandria database"}, "values": {"plasma_frequency_eV": 5.04, "rms_fermi_velocity_1e5_m_per_s": 3.47, "resistivity_times_mean_free_path_1e-16_ohm_m2": 9.12, "lowest_plasma_frequency_eV": 5.01, "highest_plasma_frequency_eV": 5.1, "resistivity_times_mean_free_path_along_best_axis_1e-16_ohm_m2": 8.04, "resistivity_times_mean_free_path_along_worst_axis_1e-16_ohm_m2": 12.5, "spin_polarisation_of_current_percent": 54}, "ground_state": {"method": "r²SCAN", "program": "dft", "energy_above_hull_meV_per_atom": 74, "magnetic_order": "ferromagnetic"}, "notes_on_the_results": {"notes": ["The plasma frequency is 5.01 eV in the ab plane and 5.10 along c, with a root mean square of 5.04.", "The resistivity times λ is 8.04 × 10⁻¹⁶ Ω m² in the ab plane and 12.5 along c, with a harmonic mean of 9.12.", "The mean plasma frequency is 4.43 eV for the majority spin and 2.41 eV for the minority spin, which add in squares. In these sums the two spins have 0.17 and 0.89 states per eV and atom, with root-mean-square velocities of 7.62 and 1.81 × 10⁵ m/s. With one relaxation time, the current's spin polarisation is 54%, in favour of the majority spin."]}, "run_times": {"this_property": ["r²SCAN single point with band energies, 8 runs (8 atoms, 972 k-points, spin-polarised): from 17 s (bands at 87 k-points) to 29 s (bands at 320 k-points) on 16 vCPUs, summing to 3.2 min.", "BoltzTraP2, band interpolation and Boltzmann transport, 4 runs (8 atoms, 14 bands): from 27 s (525 irreducible k-points) to 48 s (1,183 irreducible k-points) on 4 vCPUs (AMD EPYC), summing to 2.4 min.", "Together these used 61 vCPU-minutes."]}}